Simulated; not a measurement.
{"material": "amorphous Y₂O₃ on Ge", "family": "amorphous insulators on silicon, germanium and other cubic channels", "design": {"channel": "Ge", "host": "Y", "guest": null, "share": 0.3, "nitrogen": 0}, "what": "one periodic stack of amorphous Y₂O₃ and Ge(001), with two interfaces", "formula": "Y48Ge88O88", "method": "A stack is periodic, with two abrupt interfaces on Ge(001), and has no native oxide, interlayer, hydrogen or fixed charge. The insulator has just enough extra anions to take the electrons of the faces' cut bonds. The insulator was melted and quenched between the faces by the learned potential PET-MAD, with every mass set to 25 u, under restraints that keep the channel whole, its back bonds free of anions, the anions apart and the film unpolarised. Then r²SCAN relaxed it for up to about eight steps at one k-point, with the channel's inner planes held, and lined up the two sides by the potentials at their atoms. The insulator's edges are medians over 6 cells of the glass alone, which PET-MAD quenched and r²SCAN relaxed. They are from PBE0 with 1/ε∞ of exact exchange, in one snapshot of PET-MAD's zero-point and 300 K vibrations. The channel's edges are HSE06's at r²SCAN's lattice, with the valence edge raised as spin–orbit coupling raises r²SCAN's. The code is our DFT code, but for the channel's lattice and spin–orbit shift and the glass's ε∞, which are VASP's.", "check_against_measurements": {"summary": "This method failed its check, against internal photoemission from one group on 12 channels and photoemission from seven groups on silicon. Between channels, a change in the insulator's conduction edge over the channel's valence edge was 0.68 eV off (root mean square), where 0.5 was allowed and predicting no change gives 0.70. A change of insulator was 0.69 eV off for electrons, against 0.64, and 0.87 for holes, against 0.92. Without silica, both were about twice as far off as predicting no change. Against internal photoemission, the conduction edges of insulators other than silica lay 0.5 eV too low on silicon, on average, and 0.5 eV too high on germanium. Barriers for holes were 0.7 eV too high on average, and Al₂O₃'s and HfO₂'s on silicon 0.9 to 2.3 eV too high. Nine of the alloy channels weren't compared, SiGe among them. The channel's gap, which the barrier for electrons subtracts, is unchecked, as are the density, the permittivity and the bonds.", "properties": {}}, "caveats": ["The potential feels no long-range field, and it sets where the ions near the interface end up, and so the interface's dipole. Melting eight pairs again in r²SCAN moved their mean barriers by up to 0.7 eV, and the standard errors leave that out.", "A stack has a gap if r²SCAN gives it over 0.3 eV at its one k-point. The others are averaged in, and the mean is unsound if they are the majority.", "By our own rule, a cell is partly crystallised if its cations' strongest Bragg peak is over half a perfect crystal's. Glassy ones have 0.15 to 0.4 of it, and some lie between.", "The hybrid's gaps of these glasses can miss those of real films by about 2 eV either way. Silica's is 9.9 eV against a measured 8.9 (Afanas'ev and Stesmans, 2000)."], "this_stack": {"electron_barrier_ev": 2.443, "hole_barrier_ev": 2.403, "r2scan_gap_at_one_k_point_ev": 0.645}, "mean_of_all_stacks": {"electron_barrier_ev": 2.409, "hole_barrier_ev": 2.436, "percent_with_a_gap": 90.0}, "partly_crystallised": false, "strongest_bragg_peak_of_the_cations": 0.424, "mean_atom_of_the_channel_faces": {"bonds_to_insulator_anions": 2.062, "bonds_to_insulator_cations": 0.0, "bonds_along_the_face": 0.0, "share_with_under_four_bonds": 0.0}, "largest_force_left_ev_angstrom": 0.066, "quench_ps": 14.1, "structure_from_learned_potential": {"lattice_angstrom": [[11.361, 0.0, 0.0], [0.0, 11.361, 0.0], [0.0, 0.0, 32.362]], "sites_fractional": [["Ge", 0.0361, 0.0175, 0.4421], ["Ge", 0.2358, 0.2397, 0.4455], ["Ge", 0.0041, 0.5199, 0.4323], ["Ge", 0.224, 0.7163, 0.441], ["Ge", 0.51, 0.0127, 0.4317], ["Ge", 0.7426, 0.2287, 0.4372], ["Ge", 0.4976, 0.5326, 0.4466], ["Ge", 0.7188, 0.7352, 0.4643], ["Ge", 0.1324, 0.3796, 0.3958], ["Ge", 0.367, 0.1317, 0.3952], ["Ge", 0.1309, 0.8725, 0.3968], ["Ge", 0.3719, 0.6248, 0.3943], ["Ge", 0.6244, 0.389, 0.4028], ["Ge", 0.8793, 0.1114, 0.3948], ["Ge", 0.6336, 0.8609, 0.3982], ["Ge", 0.8566, 0.645, 0.3994], ["Ge", 0.0016, 0.2497, 0.3528], ["Ge", 0.2504, 0.9991, 0.3512], ["Ge", 0.996, 0.7527, 0.3531], ["Ge", 0.2522, 0.4999, 0.3504], ["Ge", 0.5017, 0.2592, 0.3545], ["Ge", 0.7474, 0.9925, 0.3517], ["Ge", 0.5, 0.7518, 0.3521], ["Ge", 0.7503, 0.5041, 0.354], ["Ge", 0.125, 0.125, 0.3072], ["Ge", 0.375, 0.375, 0.3072], ["Ge", 0.125, 0.625, 0.3072], ["Ge", 0.375, 0.875, 0.3072], ["Ge", 0.625, 0.125, 0.3072], ["Ge", 0.875, 0.375, 0.3072], ["Ge", 0.625, 0.625, 0.3072], ["Ge", 0.875, 0.875, 0.3072], ["Ge", 0.0, 0.0, 0.2633], ["Ge", 0.25, 0.25, 0.2633], ["Ge", 0.0, 0.5, 0.2633], ["Ge", 0.25, 0.75, 0.2633], ["Ge", 0.5, 0.0, 0.2633], ["Ge", 0.75, 0.25, 0.2633], ["Ge", 0.5, 0.5, 0.2633], ["Ge", 0.75, 0.75, 0.2633], ["Ge", 0.125, 0.375, 0.2194], ["Ge", 0.375, 0.125, 0.2194], ["Ge", 0.125, 0.875, 0.2194], ["Ge", 0.375, 0.625, 0.2194], ["Ge", 0.625, 0.375, 0.2194], ["Ge", 0.875, 0.125, 0.2194], ["Ge", 0.625, 0.875, 0.2194], ["Ge", 0.875, 0.625, 0.2194], ["Ge", 0.0, 0.25, 0.1755], ["Ge", 0.25, 0.0, 0.1755], ["Ge", 0.0, 0.75, 0.1755], ["Ge", 0.25, 0.5, 0.1755], ["Ge", 0.5, 0.25, 0.1755], ["Ge", 0.75, 0.0, 0.1755], ["Ge", 0.5, 0.75, 0.1755], ["Ge", 0.75, 0.5, 0.1755], ["Ge", 0.125, 0.125, 0.1316], ["Ge", 0.375, 0.375, 0.1316], ["Ge", 0.125, 0.625, 0.1316], ["Ge", 0.375, 0.875, 0.1316], ["Ge", 0.625, 0.125, 0.1316], ["Ge", 0.875, 0.375, 0.1316], ["Ge", 0.625, 0.625, 0.1316], ["Ge", 0.875, 0.875, 0.1316], ["Ge", 0.0007, 0.9984, 0.0851], ["Ge", 0.2476, 0.2507, 0.0883], ["Ge", 0.0023, 0.5033, 0.087], ["Ge", 0.2537, 0.7434, 0.0878], ["Ge", 0.5072, 0.9965, 0.0865], ["Ge", 0.76, 0.2375, 0.0884], ["Ge", 0.504, 0.4993, 0.0893], ["Ge", 0.7501, 0.7492, 0.0869], ["Ge", 0.1301, 0.3795, 0.0431], ["Ge", 0.3735, 0.123, 0.0475], ["Ge", 0.1214, 0.8586, 0.0447], ["Ge", 0.3833, 0.6207, 0.044], ["Ge", 0.6304, 0.3653, 0.0517], ["Ge", 0.8768, 0.1204, 0.0374], ["Ge", 0.6403, 0.8787, 0.0393], ["Ge", 0.8735, 0.6244, 0.0437], ["Ge", 0.9869, 0.2778, 0.0001], ["Ge", 0.2685, 0.9724, 0.0087], ["Ge", 0.9879, 0.752, 0.9967], ["Ge", 0.2852, 0.4742, 0.9992], ["Ge", 0.4983, 0.2556, 0.0088], ["Ge", 0.7805, 0.9734, 0.9874], ["Ge", 0.4968, 0.7619, 0.9998], ["Ge", 0.7626, 0.4699, 0.0067], ["O", 0.1484, 0.2815, 0.8639], ["O", 0.2454, 0.4122, 0.735], ["O", 0.2582, 0.9802, 0.8695], ["Y", 0.201, 0.1403, 0.9114], ["O", 0.5032, 0.9547, 0.8931], ["O", 0.8712, 0.3379, 0.6859], ["O", 0.7608, 0.25, 0.8909], ["Y", 0.2828, 0.5441, 0.5339], ["O", 0.0002, 0.4705, 0.9026], ["Y", 0.5164, 0.997, 0.709], ["O", 0.1607, 0.6456, 0.7355], ["Y", 0.169, 0.3009, 0.5806], ["Y", 0.9751, 0.5866, 0.527], ["O", 0.5399, 0.0002, 0.7798], ["O", 0.7672, 0.0132, 0.5692], ["O", 0.8059, 0.2105, 0.4884], ["Y", 0.8339, 0.958, 0.6798], ["O", 0.9346, 0.4474, 0.4743], ["O", 0.5148, 0.7246, 0.9455], ["Y", 0.8147, 0.4153, 0.7442], ["O", 0.0857, 0.1724, 0.4481], ["Y", 0.0188, 0.7412, 0.6145], ["Y", 0.509, 0.454, 0.6078], ["O", 0.6983, 0.4081, 0.622], ["O", 0.2807, 0.4971, 0.8384], ["O", 0.4223, 0.6499, 0.5617], ["Y", 0.7187, 0.1104, 0.8004], ["O", 0.1518, 0.3505, 0.646], ["Y", 0.1679, 0.5634, 0.8923], ["Y", 0.8531, 0.5023, 0.6412], ["O", 0.6303, 0.4029, 0.7161], ["O", 0.6789, 0.8597, 0.498], ["O", 0.9847, 0.8457, 0.8347], ["O", 0.4013, 0.4834, 0.484], ["O", 0.4561, 0.9779, 0.4818], ["O", 0.545, 0.1195, 0.5465], ["Y", 0.4432, 0.5989, 0.8163], ["Y", 0.3332, 0.7523, 0.7307], ["Y", 0.2201, 0.5241, 0.6775], ["Y", 0.263, 0.9823, 0.6376], ["Y", 0.6409, 0.8159, 0.8868], ["O", 0.2577, 0.2327, 0.4995], ["O", 0.4506, 0.5865, 0.7463], ["O", 0.7948, 0.584, 0.7001], ["O", 0.7714, 0.9871, 0.7481], ["Y", 0.6575, 0.8374, 0.7804], ["O", 0.3308, 0.4114, 0.5801], ["Y", 0.3644, 0.3219, 0.8478], ["Y", 0.4496, 0.7559, 0.6174], ["O", 0.5876, 0.7234, 0.8319], ["Y", 0.4981, 0.5214, 0.9404], ["O", 0.6915, 0.5291, 0.9622], ["O", 0.5818, 0.8474, 0.5755], ["O", 0.2585, 0.7344, 0.8907], ["O", 0.1055, 0.6193, 0.4626], ["O", 0.4177, 0.3815, 0.9874], ["Y", 0.6854, 0.0559, 0.5106], ["Y", 0.8552, 0.5779, 0.9213], ["Y", 0.0382, 0.2265, 0.6848], ["O", 0.7169, 0.9466, 0.8438], ["O", 0.3804, 0.8673, 0.9911], ["O", 0.807, 0.6717, 0.5039], ["O", 0.428, 0.1873, 0.7135], ["Y", 0.3648, 0.0948, 0.5336], ["O", 0.6224, 0.1225, 0.4478], ["Y", 0.3434, 0.8754, 0.9193], ["O", 0.1467, 0.9742, 0.7866], ["Y", 0.6032, 0.1322, 0.9084], ["O", 0.3339, 0.9126, 0.5559], ["O", 0.2859, 0.7497, 0.49], ["O", 0.9554, 0.5259, 0.7717], ["Y", 0.1818, 0.8206, 0.8334], ["O", 0.0197, 0.6654, 0.9543], ["Y", 0.426, 0.0474, 0.8345], ["O", 0.5076, 0.4547, 0.8828], ["O", 0.3069, 0.1766, 0.8036], ["Y", 0.9515, 0.9301, 0.7731], ["Y", 0.9532, 0.2861, 0.8972], ["Y", 0.9541, 0.0224, 0.5866], ["O", 0.8753, 0.3816, 0.9809], ["O", 0.0282, 0.5956, 0.6614], ["O", 0.385, 0.1868, 0.8964], ["O", 0.8225, 0.7494, 0.8917], ["O", 0.0671, 0.972, 0.4921], ["O", 0.2058, 0.1259, 0.6763], ["Y", 0.3498, 0.2523, 0.653], ["Y", 0.6655, 0.3736, 0.846], ["O", 0.0211, 0.0964, 0.8874], ["Y", 0.8912, 0.9582, 0.8762], ["O", 0.9067, 0.0777, 0.8166], ["O", 0.2917, 0.529, 0.9485], ["O", 0.3286, 0.9386, 0.7137], ["O", 0.5677, 0.1829, 0.8427], ["Y", 0.1497, 0.5127, 0.7837], ["O", 0.5739, 0.6598, 0.4712], ["O", 0.6682, 0.0679, 0.6687], ["O", 0.1175, 0.9096, 0.6042], ["O", 0.0719, 0.1879, 0.75], ["O", 0.7591, 0.2989, 0.7922], ["O", 0.5695, 0.6223, 0.6368], ["O", 0.1339, 0.6664, 0.5592], ["O", 0.9587, 0.8352, 0.5523], ["O", 0.0874, 0.6358, 0.8353], ["O", 0.4543, 0.949, 0.6421], ["Y", 0.5899, 0.0383, 0.6056], ["O", 0.0592, 0.2403, 0.9545], ["O", 0.0183, 0.1872, 0.5591], ["O", 0.2287, 0.0031, 0.958], ["O", 0.4077, 0.4352, 0.6672], ["O", 0.3296, 0.75, 0.7984], ["O", 0.852, 0.8411, 0.6275], ["O", 0.8998, 0.8728, 0.9786], ["O", 0.5634, 0.799, 0.7208], ["Y", 0.2521, 0.0963, 0.7416], ["O", 0.9785, 0.8603, 0.7099], ["Y", 0.7737, 0.7945, 0.5635], ["Y", 0.5988, 0.6073, 0.7008], ["Y", 0.9933, 0.2754, 0.5013], ["Y", 0.0935, 0.143, 0.8177], ["O", 0.9398, 0.0917, 0.6507], ["O", 0.0905, 0.4244, 0.5365], ["Y", 0.9639, 0.6734, 0.7215], ["Y", 0.1553, 0.848, 0.5355], ["O", 0.5258, 0.2391, 0.6266], ["O", 0.7876, 0.519, 0.8603], ["Y", 0.6752, 0.2711, 0.6671], ["O", 0.8373, 0.7544, 0.7741], ["O", 0.8841, 0.6137, 0.586], ["O", 0.7378, 0.9905, 0.9351], ["O", 0.5789, 0.1872, 0.9713], ["Y", 0.8983, 0.66, 0.8283], ["O", 0.3107, 0.6986, 0.6628], ["Y", 0.4411, 0.3807, 0.7394], ["O", 0.2888, 0.1437, 0.5956], ["O", 0.4961, 0.4063, 0.8034], ["Y", 0.4733, 0.8026, 0.5184]]}, "structure_after_r2scan": {"lattice_angstrom": [[11.361, 0.0, 0.0], [0.0, 11.361, 0.0], [0.0, 0.0, 32.362]], "sites_fractional": [["Ge", 0.0253, 0.0189, 0.4379], ["Ge", 0.2267, 0.2385, 0.4408], ["Ge", 0.9988, 0.5204, 0.4291], ["Ge", 0.2169, 0.7201, 0.4385], ["Ge", 0.5028, 0.0201, 0.4305], ["Ge", 0.7375, 0.2312, 0.4349], ["Ge", 0.4917, 0.5379, 0.4456], ["Ge", 0.7057, 0.7488, 0.4615], ["Ge", 0.1282, 0.3821, 0.3941], ["Ge", 0.364, 0.135, 0.3926], ["Ge", 0.1248, 0.8745, 0.3947], ["Ge", 0.3673, 0.6269, 0.3934], ["Ge", 0.6235, 0.395, 0.4027], ["Ge", 0.8721, 0.1163, 0.3926], ["Ge", 0.6249, 0.8672, 0.3984], ["Ge", 0.8536, 0.6472, 0.3977], ["Ge", 0.001, 0.2495, 0.3515], ["Ge", 0.2493, 0.9982, 0.3502], ["Ge", 0.9947, 0.7498, 0.3515], ["Ge", 0.2515, 0.4999, 0.3492], ["Ge", 0.5031, 0.2618, 0.3538], ["Ge", 0.7447, 0.9916, 0.3508], ["Ge", 0.4987, 0.7511, 0.3514], ["Ge", 0.7517, 0.5047, 0.3526], ["Ge", 0.125, 0.125, 0.3072], ["Ge", 0.375, 0.375, 0.3072], ["Ge", 0.125, 0.625, 0.3072], ["Ge", 0.375, 0.875, 0.3072], ["Ge", 0.625, 0.125, 0.3072], ["Ge", 0.875, 0.375, 0.3072], ["Ge", 0.625, 0.625, 0.3072], ["Ge", 0.875, 0.875, 0.3072], ["Ge", 0.0, 0.0, 0.2633], ["Ge", 0.25, 0.25, 0.2633], ["Ge", 0.0, 0.5, 0.2633], ["Ge", 0.25, 0.75, 0.2633], ["Ge", 0.5, 0.0, 0.2633], ["Ge", 0.75, 0.25, 0.2633], ["Ge", 0.5, 0.5, 0.2633], ["Ge", 0.75, 0.75, 0.2633], ["Ge", 0.125, 0.375, 0.2194], ["Ge", 0.375, 0.125, 0.2194], ["Ge", 0.125, 0.875, 0.2194], ["Ge", 0.375, 0.625, 0.2194], ["Ge", 0.625, 0.375, 0.2194], ["Ge", 0.875, 0.125, 0.2194], ["Ge", 0.625, 0.875, 0.2194], ["Ge", 0.875, 0.625, 0.2194], ["Ge", 0.0, 0.25, 0.1755], ["Ge", 0.25, 0.0, 0.1755], ["Ge", 0.0, 0.75, 0.1755], ["Ge", 0.25, 0.5, 0.1755], ["Ge", 0.5, 0.25, 0.1755], ["Ge", 0.75, 0.0, 0.1755], ["Ge", 0.5, 0.75, 0.1755], ["Ge", 0.75, 0.5, 0.1755], ["Ge", 0.125, 0.125, 0.1316], ["Ge", 0.375, 0.375, 0.1316], ["Ge", 0.125, 0.625, 0.1316], ["Ge", 0.375, 0.875, 0.1316], ["Ge", 0.625, 0.125, 0.1316], ["Ge", 0.875, 0.375, 0.1316], ["Ge", 0.625, 0.625, 0.1316], ["Ge", 0.875, 0.875, 0.1316], ["Ge", 0.999, 0.998, 0.0854], ["Ge", 0.2474, 0.251, 0.0883], ["Ge", 0.0011, 0.5041, 0.0871], ["Ge", 0.2518, 0.7456, 0.0877], ["Ge", 0.5054, 0.998, 0.0865], ["Ge", 0.7579, 0.2393, 0.0883], ["Ge", 0.5025, 0.5007, 0.0894], ["Ge", 0.7499, 0.7495, 0.0863], ["Ge", 0.1273, 0.3792, 0.0431], ["Ge", 0.3722, 0.1242, 0.0463], ["Ge", 0.118, 0.8592, 0.0437], ["Ge", 0.3814, 0.6222, 0.0437], ["Ge", 0.6268, 0.3664, 0.051], ["Ge", 0.875, 0.1205, 0.0374], ["Ge", 0.6364, 0.8793, 0.0387], ["Ge", 0.8719, 0.6226, 0.0422], ["Ge", 0.9837, 0.2772, 0.0005], ["Ge", 0.2643, 0.9744, 0.0084], ["Ge", 0.9832, 0.7531, 0.9947], ["Ge", 0.28, 0.4781, 0.9997], ["Ge", 0.4932, 0.26, 0.0077], ["Ge", 0.777, 0.9753, 0.9876], ["Ge", 0.4911, 0.7651, 0.9993], ["Ge", 0.7582, 0.4687, 0.0049], ["O", 0.1371, 0.2855, 0.8646], ["O", 0.2339, 0.4297, 0.7363], ["O", 0.2501, 0.9837, 0.869], ["Y", 0.1908, 0.1422, 0.9112], ["O", 0.4951, 0.9617, 0.8928], ["O", 0.8581, 0.3475, 0.6854], ["O", 0.7537, 0.2553, 0.8882], ["Y", 0.2726, 0.5515, 0.5321], ["O", 0.9852, 0.4742, 0.9019], ["Y", 0.503, 0.0046, 0.7081], ["O", 0.1442, 0.6587, 0.7288], ["Y", 0.157, 0.3095, 0.5809], ["Y", 0.9623, 0.5888, 0.5239], ["O", 0.5218, 0.0063, 0.7788], ["O", 0.7558, 0.021, 0.5685], ["O", 0.8037, 0.2132, 0.4851], ["Y", 0.8189, 0.9646, 0.6786], ["O", 0.9301, 0.448, 0.4712], ["O", 0.5104, 0.7269, 0.9452], ["Y", 0.8035, 0.4281, 0.7433], ["O", 0.0785, 0.1717, 0.4426], ["Y", 0.0058, 0.7469, 0.6114], ["Y", 0.4973, 0.4523, 0.6085], ["O", 0.6895, 0.4079, 0.6194], ["O", 0.2647, 0.5038, 0.8402], ["O", 0.4048, 0.6646, 0.5596], ["Y", 0.7083, 0.121, 0.7998], ["O", 0.1387, 0.3557, 0.6459], ["Y", 0.1538, 0.5712, 0.8937], ["Y", 0.8367, 0.5119, 0.6393], ["O", 0.6172, 0.4123, 0.7137], ["O", 0.6665, 0.8704, 0.4965], ["O", 0.9713, 0.8544, 0.8328], ["O", 0.3956, 0.4891, 0.483], ["O", 0.4432, 0.9883, 0.4795], ["O", 0.5339, 0.1258, 0.545], ["Y", 0.4272, 0.6024, 0.8169], ["Y", 0.3197, 0.7559, 0.7282], ["Y", 0.2042, 0.5302, 0.6769], ["Y", 0.2493, 0.9868, 0.6379], ["Y", 0.6278, 0.8206, 0.8849], ["O", 0.2435, 0.2364, 0.495], ["O", 0.4431, 0.5961, 0.7458], ["O", 0.7819, 0.5922, 0.6984], ["O", 0.7567, 0.9983, 0.747], ["Y", 0.6437, 0.8483, 0.779], ["O", 0.3204, 0.4177, 0.5778], ["Y", 0.3445, 0.3293, 0.8474], ["Y", 0.4416, 0.76, 0.6167], ["O", 0.5646, 0.7374, 0.8296], ["Y", 0.4889, 0.5243, 0.9403], ["O", 0.6862, 0.5258, 0.9602], ["O", 0.5703, 0.8542, 0.5743], ["O", 0.2554, 0.7383, 0.8889], ["O", 0.1005, 0.6204, 0.4583], ["O", 0.4085, 0.3838, 0.987], ["Y", 0.678, 0.0657, 0.51], ["Y", 0.8428, 0.5856, 0.9188], ["Y", 0.0241, 0.2318, 0.6847], ["O", 0.7039, 0.9543, 0.8427], ["O", 0.3755, 0.8698, 0.99], ["O", 0.8028, 0.6855, 0.4979], ["O", 0.4131, 0.1937, 0.7129], ["Y", 0.3523, 0.1056, 0.5324], ["O", 0.6174, 0.1268, 0.4458], ["Y", 0.3364, 0.8798, 0.9186], ["O", 0.1369, 0.978, 0.7866], ["Y", 0.5997, 0.136, 0.9071], ["O", 0.3206, 0.9238, 0.5513], ["O", 0.2756, 0.7543, 0.4875], ["O", 0.9467, 0.5417, 0.7698], ["Y", 0.1664, 0.8274, 0.8339], ["O", 0.0136, 0.6736, 0.9503], ["Y", 0.415, 0.0587, 0.8351], ["O", 0.496, 0.4658, 0.8818], ["O", 0.2921, 0.1824, 0.803], ["Y", 0.9392, 0.9408, 0.7718], ["Y", 0.9448, 0.2897, 0.8979], ["Y", 0.9429, 0.0295, 0.5863], ["O", 0.8691, 0.376, 0.9807], ["O", 0.0116, 0.6022, 0.6579], ["O", 0.3721, 0.1915, 0.894], ["O", 0.8097, 0.7579, 0.8896], ["O", 0.0543, 0.9746, 0.488], ["O", 0.1912, 0.1309, 0.6758], ["Y", 0.336, 0.2565, 0.6532], ["Y", 0.6517, 0.3803, 0.8452], ["O", 0.0124, 0.0987, 0.8862], ["Y", 0.8787, 0.965, 0.8751], ["O", 0.8945, 0.0867, 0.8157], ["O", 0.281, 0.5313, 0.9487], ["O", 0.315, 0.943, 0.7117], ["O", 0.5596, 0.1898, 0.8421], ["Y", 0.1468, 0.5458, 0.7837], ["O", 0.5648, 0.6676, 0.4686], ["O", 0.6542, 0.0749, 0.6671], ["O", 0.1078, 0.914, 0.6023], ["O", 0.0581, 0.1854, 0.7489], ["O", 0.7413, 0.3102, 0.7898], ["O", 0.5596, 0.6235, 0.6353], ["O", 0.1174, 0.6728, 0.5548], ["O", 0.9464, 0.8483, 0.5507], ["O", 0.0696, 0.6459, 0.838], ["O", 0.4403, 0.9558, 0.6402], ["Y", 0.5766, 0.0454, 0.6044], ["O", 0.0527, 0.2402, 0.9543], ["O", 0.012, 0.1911, 0.5571], ["O", 0.2226, 0.0052, 0.9578], ["O", 0.3898, 0.44, 0.6666], ["O", 0.2851, 0.7228, 0.7947], ["O", 0.8405, 0.8477, 0.6258], ["O", 0.8929, 0.8734, 0.9777], ["O", 0.5538, 0.8092, 0.7182], ["Y", 0.2388, 0.0993, 0.7415], ["O", 0.9643, 0.8719, 0.7087], ["Y", 0.7631, 0.8028, 0.5613], ["Y", 0.5874, 0.6162, 0.7], ["Y", 0.9945, 0.2769, 0.4988], ["Y", 0.0827, 0.1497, 0.8177], ["O", 0.9238, 0.1002, 0.6498], ["O", 0.0812, 0.4289, 0.5346], ["Y", 0.95, 0.6839, 0.7189], ["Y", 0.1424, 0.8558, 0.533], ["O", 0.5122, 0.2485, 0.6264], ["O", 0.7712, 0.53, 0.858], ["Y", 0.6667, 0.2767, 0.6665], ["O", 0.8225, 0.7652, 0.772], ["O", 0.8681, 0.6218, 0.5823], ["O", 0.7331, 0.9982, 0.9357], ["O", 0.5716, 0.2048, 0.9672], ["Y", 0.8836, 0.669, 0.8263], ["O", 0.3019, 0.703, 0.6612], ["Y", 0.4277, 0.3898, 0.7385], ["O", 0.2762, 0.1509, 0.5945], ["O", 0.4783, 0.4131, 0.803], ["Y", 0.4597, 0.8141, 0.5175]]}, "definitions": "The barrier for holes is the channel's valence edge less the insulator's, and that for electrons is the insulator's conduction edge less the channel's. By our own rule, the glass's valence edge passes over one filled level for every 20 anions, which in oxides usually puts it 0.2 to 0.7 eV under the highest, and with nitrogen can put it further. Its conduction edge passes over up to as many empty levels that are spread over fewer than ten atoms.", "run_times": ["r²SCAN and HSE06 on the channel's crystal in our DFT code (8 atoms): 44 s on 16 vCPUs (Intel Xeon).", "melt, quench and vibrations of the glass with PET-MAD, 6 runs (100 atoms): 794 to 1,457 s each on 4 vCPUs (AMD EPYC, Intel Xeon).", "r²SCAN relaxation of the glass in our DFT code, 6 runs (100 atoms): 71 to 793 s each on 16 vCPUs (AMD EPYC, Intel Xeon).", "levels of the glass in our DFT code, once with HSE06 and twice with dielectric-dependent PBE0, 6 runs (100 atoms): 268 to 374 s each on 16 vCPUs (AMD EPYC, Intel Xeon).", "melt and quench of the insulator on the channel with PET-MAD, 10 runs (224 atoms): 803 to 1,233 s each on 16 vCPUs (AMD EPYC, Intel Xeon).", "r²SCAN relaxation of the stack in our DFT code, 10 runs (224 atoms): 229 to 606 s each on 16 vCPUs (AMD EPYC, Intel Xeon)."]}